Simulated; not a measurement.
{"formula": "InAl2P3", "space_group": "Cc", "property": "self-trapping of a carrier as a small polaron", "of": {"carrier": "hole"}, "method": {"name": "r²SCAN supercell at one k-point, searched from several distortions in PBEsol, with the carrier's self-interaction avoided by taking its energy from an orbital of the distorted, neutral cell and its forces from a run with a twentieth of it", "program": "VASP 6.6.1, with our DFT code for the permittivities", "known_error": "In 34 cases in oxides and halides, of which only three were free holes, it agreed with measurement on whether a carrier traps itself."}, "notes": ["A starting distortion around a single atom was calculated for P and In, and for no other element.", "Only a few of the crystal's bonds and sites were distorted, so a trap elsewhere isn't ruled out.", "The remaining notes are on the crystal's structure and ground state.", "The gap in r²SCAN is typically 20 to 30% too narrow, by our tests."], "structure": {"cell": {"a": 6.87, "b": 11.917, "c": 6.865, "beta": 109.34}, "sites": [["In", "4a", 0, 0.0863, 0], ["Al", "4a", 0.0002, 0.4172, 1], ["Al", "4a", 0.0007, 0.2535, 0.5006], ["P", "4a", 0.1067, 0.4179, 0.3672], ["P", "4a", 0.1331, 0.2609, 0.869], ["P", "4a", 0.137, 0.093, 0.3906]], "relaxed_in": "r²SCAN", "starting_structure": "a calculated one from the Alexandria database"}, "values": {"trapping_energy_eV": 0.0}, "ground_state": {"method": "r²SCAN", "program": "our DFT code", "energy_above_hull_meV_per_atom": 3, "magnetic_order": "none"}, "notes_on_the_results": {"notes": ["The supercell has 48 atoms, and its images lie 10.5 Å apart. In that cell, at one mean-value k-point, away from Γ, VASP relaxed four starting distortions with PBEsol, in which none bound the hole, and then the likeliest of them with r²SCAN. In r²SCAN, at that k-point, the undistorted cell's highest filled orbital is 82% on P and 13% on In, counting only what lies within spheres about the atoms.", "No self-trapped hole was found. From the likeliest starting structure it spread too far to count as localised in both functionals, even when the forces that it exerts on the atoms were artificially increased. So the trapping energy is given as 0. A large polaron, wider than the cell, isn't ruled out."]}, "run_times": {"this_property": ["Our DFT code, r²SCAN single point (12 atoms, 36 k-points): 9 s on 4 vCPUs (Intel Xeon 6975P-C).", "Our DFT code, r²SCAN DFPT Γ-point phonons, permittivity and Born charges with their ground state (12 atoms, 4×4×4 k-mesh, 6×6×6 k-mesh for the density and further k-points of its own for the field's response): 7 s on one H100 GPU."]}}